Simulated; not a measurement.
{"formula": "CoSb(PO4)2", "space_group": "P-1", "property": "effective masses", "method": {"name": "r²SCAN+U without spin–orbit coupling or phonons, as the bare bands' conductivity masses, averaged over each edge's carriers at 300 K", "program": "The DFT code and BoltzTraP2 26.3.1"}, "notes": ["A carrier's mass is the harmonic mean over directions.", "The distance to the next band is the least at one k-point, among the states within 0.1 eV of the edge.", "A density-of-states mass is that of one band with both spins which would hold as many carriers.", "The moments are held in their order, which a real crystal may have lost at 300 K. Another order, even of nearly the same energy, can halve or double a heavy mass.", "Values are capped at 50 mₑ. A heavier mass is only rough, and the interpolation's noise can make it far too light.", "These masses can depend strongly on the U, and with the same U two codes differed by a quarter in one of our tests. Real carriers in such a crystal may hop as small polarons, which are left out.", "Coordinates of k are in the reciprocal axes of the conventional cell.", "The remaining notes are on the crystal's structure and ground state.", "In our tests on oxides, the gap in r²SCAN with a U missed measured ones by 0.5 eV on average, and was about as often too wide as too narrow.", "r²SCAN+U can choose the wrong magnetic order, or give one to a crystal that really has none."], "caution": "Some of these results are doubtful; see the notes after them.", "values": {"electron_mass_mₑ": 1.7, "electron_masses_by_direction_mₑ": {"at 6° from a": 1.2, "at 3° from the normal to the ac plane": 1.9, "at 6° from the normal to the ab plane": 2.7}, "electron_density_of_states_mass_mₑ": 1.3, "effective_density_of_conduction_states_at_300_K_per_cm3": 3.6e+19, "conduction_bottom_at": "zone-boundary point k = (0, 0, 0.5)", "distance_to_the_next_conduction_band_of_its_spin_eV": 0.4, "distance_to_the_conduction_bottom_of_the_other_spin_eV": 0.02, "hole_mass_mₑ": 15, "hole_masses_by_direction_mₑ": {"at 18° from [1−10]": 7.0, "at 20° from [110]": 20, "at 5° from the normal to the ab plane": "over 50"}, "hole_density_of_states_mass_mₑ": 11, "effective_density_of_valence_states_at_300_K_per_cm3": 9.8e+20, "valence_top_at": "near k = (−0.42, 0.36, 0.33)", "distance_to_the_next_valence_band_of_its_spin_eV": 0.0, "distance_to_the_valence_top_of_the_other_spin_eV": 0.0}, "structure": {"cell": {"a": 4.863, "b": 9.871, "c": 12.564, "alpha": 89.55, "beta": 89.64, "gamma": 82.71}, "sites": [["Co", "2i", 0.1541, 0.2946, 0.115], ["Co", "2i", 0.1046, 0.2787, 0.6722], ["Sb", "2i", 0.2779, 0.824, 0.1054], ["Sb", "2i", 0.438, 0.7942, 0.6251], ["P", "2i", 0.0967, 0.3954, 0.369], ["P", "2i", 0.1873, 0.3963, 0.8815], ["P", "2i", 0.2765, 0.9205, 0.8576], ["P", "2i", 0.3548, 0.9103, 0.3888], ["O", "2i", 0.0941, 0.5457, 0.3683], ["O", "2i", 0.1403, 0.5499, 0.8766], ["O", "2i", 0.1079, 0.6537, 0.1201], ["O", "2i", 0.1957, 0.8427, 0.3052], ["O", "2i", 0.2001, 0.6436, 0.6264], ["O", "2i", 0.1307, 0.8296, 0.9364], ["O", "2i", 0.2751, 0.3184, 0.2745], ["O", "2i", 0.2836, 0.3265, 0.4611], ["O", "2i", 0.2064, 0.8695, 0.7422], ["O", "2i", 0.2337, 0.871, 0.5007], ["O", "2i", 0.1501, 0.0691, 0.8686], ["O", "2i", 0.3503, 0.3353, 0.9797], ["O", "2i", 0.2976, 0.0692, 0.3757], ["O", "2i", 0.3505, 0.3317, 0.7854], ["O", "2i", 0.3369, 0.1256, 0.6131], ["O", "2i", 0.4142, 0.1021, 0.1259]], "relaxed_in": "r²SCAN+U (U = 2.3 eV on Co)", "starting_structure": "a calculated one from the Materials Project"}, "ground_state": {"method": "r²SCAN+U", "program": "dft", "energy_above_hull_meV_per_atom": 60, "magnetic_order": "ferrimagnetic", "kind_of_order_is_decided_in_this_method": false}, "notes_on_the_results": {"notes": ["Holes, whose edge lies at a point near k = (−0.42, 0.36, 0.33): 6.97 mₑ at 18° from [1−10], 20.0 at 20° from [110] and 120 at 5° from the normal to the ab plane, with a harmonic mean of 14.9. Their density-of-states mass, that of one band with both spins which would hold as many carriers as all their valleys do, is 11.5 mₑ. At the edge's own wavevector, the next band of its spin lies 0.05 eV lower. Among the states within 0.1 eV of the edge, that vertical distance falls to zero. The other spin's edge lies at about the same level.", "HSE06 puts the valence top at zone-boundary point k = (0.5, 0, 0.5), so the holes' masses may differ from these.", "The remaining notes are on the crystal's structure and ground state.", "The crystal's relaxation moved far from the starting structure.", "The magnetic order is undecided, since the lowest states are too close to rank with confidence."], "on_the_method": {"known_error": "We have no test on magnets or on bands as narrow as its holes', whose masses depend strongly on the functional and the U, and whose real carriers often hop as small polarons."}}, "run_times": {"this_property": ["r²SCAN+U single point with band energies, 9 runs (48 atoms, 64 k-points, spin-polarised): from 57 s (bands at 1 k-point) to 3.5 min (bands at 160 k-points) on 16 vCPUs (AMD EPYC), summing to 22 min.", "BoltzTraP2, band interpolation and Boltzmann transport (48 atoms, 14 bands, 467 irreducible k-points): 8 s on 4 vCPUs (AMD EPYC).", "Together these used 5.9 vCPU-hours."]}}